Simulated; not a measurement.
{"formula": "Hf2VPtN", "space_group": "P4/mmm", "property": "plasma frequency and Fermi velocity", "method": {"name": "r²SCAN", "program": "The DFT code and BoltzTraP2 26.3.1", "known_error": "In our tests on 28 metals, its plasma frequencies missed the measured ones by 13% in the median and were mostly too high, most of all in the magnets Fe and FeSn, at 1.7 and 2.6 times the measured."}, "notes": ["BoltzTraP2 interpolated the bands from 15810 irreducible k-points. The sums over the Fermi surface are at 300 K, without spin–orbit coupling. The plasma frequency is Drude's, unscreened. All electrons are taken to have one mean free path λ, which isn't calculated. Correlations that make electrons heavier are left out.", "These are the figures of the magnetic order that is given, and can change much with that order.", "The remaining notes are on the crystal's structure and ground state.", "r²SCAN can give a metal moments that are too large, or that the real one lacks, and can choose the wrong order."], "caution": "The crystal's structure or ground state is in some doubt; see the notes after the results.", "structure": {"cell": {"a": 4.391, "c": 3.937}, "sites": [["Hf", "2e", 0, 0.5, 0.5], ["V", "1a", 0, 0, 0], ["Pt", "1c", 0.5, 0.5, 0], ["N", "1b", 0, 0, 0.5]], "relaxed_in": "r²SCAN", "starting_structure": "a calculated one from the Alexandria database"}, "values": {"plasma_frequency_eV": 2.98, "rms_fermi_velocity_1e5_m_per_s": 5.8, "resistivity_times_mean_free_path_1e-16_ohm_m2": 36.0, "lowest_plasma_frequency_eV": 1.29, "highest_plasma_frequency_eV": 3.54, "resistivity_times_mean_free_path_along_best_axis_1e-16_ohm_m2": 26.5, "resistivity_times_mean_free_path_along_worst_axis_1e-16_ohm_m2": 125}, "ground_state": {"method": "r²SCAN", "program": "dft", "energy_above_hull_meV_per_atom": 53, "magnetic_order": "antiferromagnetic"}, "notes_on_the_results": {"notes": ["The plasma frequency is 3.54 eV in the ab plane and 1.29 along c, with a root mean square of 2.98. On their own k-mesh, these sums have 0.15 states per eV and atom at the Fermi level.", "The resistivity times λ is 26.5 × 10⁻¹⁶ Ω m² in the ab plane and 125 along c, with a harmonic mean of 36.0.", "The remaining notes are on the crystal's structure and ground state.", "The ground state's bands, in r²SCAN, touch or overlap only slightly, and that functional can close a real gap."]}, "run_times": {"this_property": ["r²SCAN single point with band energies, 42 runs (10 atoms, 576 k-points, spin-polarised): from 13 s (bands at 60 k-points) to 2.4 min (bands at 791 k-points) on 16 vCPUs, summing to 42 min.", "BoltzTraP2, band interpolation and Boltzmann transport, 5 runs (10 atoms, 12 bands): from 9 s (60 irreducible k-points) to 50 s (2,156 irreducible k-points) on 4 vCPUs (AMD EPYC), summing to 1.8 min.", "BoltzTraP2, band interpolation and Boltzmann transport, 2 runs (10 atoms, 12 bands): 2.7 min (5,808 irreducible k-points) and 26 min (15,810 irreducible k-points) on 32 vCPUs (Intel Xeon).", "Together these used 27 vCPU-hours."]}}